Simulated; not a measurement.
{"formula": "La2Pd4InGa", "space_group": "P-3m1", "property": "surface energy and work function", "of": {"face": "(0 0 0 1)", "terminations": ["Pd, with In at 0.73 Å beneath it as cut", "La, with Pd at 1.68 Å and Ga at 2.33 Å beneath it as cut"]}, "method": {"name": "r²SCAN on a slab", "program": "dft", "known_error": "In our r²SCAN tests, work functions were 0.2 eV too low on average and up to 0.7 (37 faces of 16 crystals), and five elements' mean surface energies within 21% of measurement; compounds' are untested."}, "notes": ["The surface stress is rough: in our test on one face of a metal, it went from 0.8 to 1.9 N/m with the mesh and the thickness.", "The cut breaks 22.2 La–Pd (3.12 to 3.15 Å), 16.7 La–In (3.58 Å) and 5.6 Pd–Pd (3.37 Å) bonds per nm², for the two new faces together.", "The slab's two sides differ, so its energy and stress are their means, and any pair of numbers is in the order of the terminations.", "The slab is bare and stoichiometric. A learned potential (PET-OMat) chose its cut and starting positions, from which r²SCAN relaxed it, with its middle held. A reconstruction may have been missed, and no other thickness was tried."], "values": {"mean_surface_energy_J_per_m2": 1.1, "work_function_eV": [4.25, 2.52], "mean_tensile_surface_stress_averaged_over_directions_N_per_m": 0.5, "outer_atoms_move_out_from_slab_middle_A": [{"Pd": -0.29}, {"La": -0.17}]}, "structure": {"cell": {"a": 4.558, "c": 9.497}, "sites": [["La", "2d", "1/3", "2/3", 0.2548], ["Pd", "2d", "1/3", "2/3", 0.568], ["Pd", "2d", "1/3", "2/3", 0.9226], ["In", "1a", 0, 0, 0], ["Ga", "1b", 0, 0, 0.5]], "relaxed_in": "r²SCAN", "starting_structure": "a calculated one from the Open Quantum Materials Database", "slab": {"atoms": 16, "thickness_A": 19.0, "surface_cell": {"a": 4.56, "b": 4.56, "gamma": 120.0}}}, "ground_state": {"method": "r²SCAN", "program": "dft", "energy_above_hull_meV_per_atom": 29, "magnetic_order": "none"}, "notes_on_the_results": {"notes": ["Another cut of this face gives 1.13 J/m², as the mean of its two sides."]}, "run_times": {"this_property": ["The learned potential PET-OMat, first guess at the structure, which DFT may not use (8 atoms): 11 s on 4 vCPUs (AMD EPYC).", "The learned potential PET-OMat, screening and relaxations of candidate slabs, 4 runs (at most 112 atoms): from 27 s (1 face) to 3.2 min (12 faces) on 16 vCPUs, summing to 5.2 min.", "r²SCAN relaxation in a fixed cell, 4 runs (cell with vacuum): from 24 s (16 atoms, 64 k-points, 4 steps) to 3.2 min (48 atoms, 16 k-points, 5 steps) on 16 vCPUs, summing to 5.9 min.", "r²SCAN single point, 7 runs: from 36 s (16 atoms, 612 k-points) to 4.3 min (48 atoms, 36 k-points, cell with vacuum) on 16 vCPUs, summing to 11 min.", "r²SCAN single point (8 atoms, 1,008 k-points): 33 s on 4 vCPUs (Intel Xeon).", "Together these used 5.8 vCPU-hours.", "These runs were for 4 cuts of its faces together."]}}